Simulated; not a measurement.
{"formula": "LaVO4", "space_group": "P2_1/c", "property": "the optical frequencies, with the atoms that move in each", "method": {"name": "lattice dynamics at Γ, starting from the crystal as relaxed in HSE06", "program": "our DFT code", "run_in": "HSE06", "as_run": ["Our DFT code calculated the vibrations at Γ by perturbation theory in HSE06, for the relaxed crystal. The force constants come from a coarser k-mesh than usual, and are corrected by the change that r²SCAN shows between the two."], "in_general": "The harmonic frequencies at the zone centre of the primitive cell are calculated in the ground state's own method and magnetic order, for a metal or an insulator. They leave out the longitudinal shift, anharmonicity and the rest of the zone, so they can't show that a crystal is stable. Against 15 or more crystals' measurements, r²SCAN's and HSE06's highest frequency was typically 2 or 3% off, more if soft. Our DFT code gives the force constants, or VASP the forces on displaced atoms, from which our own scripts take them. The scripts impose the crystal's symmetry and the acoustic sum rule, and find the modes."}, "notes": ["Our DFT code calculated the vibrations at Γ by perturbation theory in HSE06, for the relaxed crystal. The force constants come from a coarser k-mesh than usual, and are corrected by the change that r²SCAN shows between the two."], "values": {"lowest_optical_vibration_at_Γ_in_cm⁻¹": 70, "highest_vibration_at_Γ_without_the_longitudinal_shift_in_cm⁻¹": 920}, "structure": {"cell": {"a": 6.711, "b": 7.284, "c": 8.393, "beta": 125.55}, "sites": [["La", "4e", 0.1803, 0.1549, 0.2798], ["V", "4e", 0.3119, 0.6633, 0.1986], ["O", "4e", 0.1129, 0.6578, 0.6143], ["O", "4e", 0.1784, 0.0018, 0.752], ["O", "4e", 0.3445, 0.6028, 0.0214], ["O", "4e", 0.3954, 0.2176, 0.1191]], "relaxed_in": "HSE06", "starting_structure": "a measured one from the Crystallography Open Database"}, "notes_on_the_results": {"notes": ["Optical vibrations at Γ in cm⁻¹, each with the element that has the largest share of its kinetic energy: 70 (74% La), 71 (79% La), 80 (80% La), 88 (62% La), 91 (77% La), 101 (81% La), 103 (45% La), 105 (90% La), 114 (70% La), 125 (70% O), 128 (67% La), 134 (55% O), 139 (47% O), 146 (80% O), 150 (50% O), 152 (47% O), 154 (57% O), 156 (88% O), 163 (44% La), 167 (39% O), 169 (58% O), 183 (52% O), 190 (81% O), 194 (81% O), 195 (56% O), 217 (87% O), 221 (78% O), 223 (66% O), 227 (90% O), 237 (84% O), 247 (79% O), 252 (97% O), 257 (95% O), 300 (87% O), 304 (94% O), 314 (84% O), 320 (94% O), 337 (86% O), 338 (94% O), 354 (94% O), 359 (87% O), 372 (95% O), 373 (95% O), 392 (96% O), 399 (86% O), 403 (89% O), 409 (89% O), 431 (81% O), 434 (93% O), 442 (73% O), 446 (92% O), 447 (78% O), 489 (80% O), 788 (64% O), 792 (65% O), 794 (63% O), 811 (64% O), 812 (63% O), 815 (67% O), 833 (68% O), 843 (70% O), 856 (68% O), 866 (72% O), 868 (68% O), 890 (81% O), 896 (99% O), 908 (91% O), 910 (98% O), 920 (84% O). In a polar crystal these are the transverse frequencies.", "Each element's frequency in cm⁻¹, if one of its atoms moved in every primitive cell, all in step, with the other atoms held, as a root mean square over sites and directions: La 126, V 528 and O 500. The root mean square of all the frequencies at Γ, with the three acoustic ones as zero, is 464 cm⁻¹."]}, "run_times": {"this_calculation": ["Our DFT code, HSE06 DFPT Γ-point phonons with their ground state (24 atoms, 12 k-points): 8.5 min on 16 vCPUs (AMD EPYC).", "Our DFT code, r²SCAN DFPT Γ-point phonons with their ground state, 2 runs (24 atoms): 29 s (12 k-points) and 49 s (36 k-points) on 16 vCPUs (AMD EPYC).", "Together these used 2.6 vCPU-hours."]}}